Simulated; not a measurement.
{"formula": "Ga2S3", "space_group": "Cc", "property": "relaxed structure and ground state", "method": {"name": "revPBE+D3", "program": "dft", "in_general": "The crystal is relaxed with density functional theory in a plane-wave PAW code, using revPBE+D3, with spin. That is revPBE, a GGA functional, with the D3(BJ) correction for dispersion forces. DFT starts from a learned potential's guess (PET-MAD or PET-OMat) where that lies near the starting structure, and from the starting structure too where the guess goes far. A few collinear magnetic orders are tried wherever a moment survives, and the relaxation keeps the starting symmetry unless such an order lowers it. All this is at 0 K, for perfectly ordered crystals, without zero-point energy, spin–orbit coupling or a Hubbard U."}, "values": {"volume_Å3_per_atom": 20.84, "density_g_per_cm3": 3.76, "formation_energy_eV_per_atom": -0.722, "band_gap_eV": 1.9, "least_direct_gap_eV": 1.9, "magnetic_order": "none"}, "structure": {"cell": {"a": 10.976, "b": 6.335, "c": 6.991, "beta": 120.98}, "sites": [["Ga", "4a", 0, 0.0696, 0], ["Ga", "4a", 0.1585, 0.4023, 0.4932], ["S", "4a", 0.02, 0.4215, 0.1078], ["S", "4a", 0.2107, 0.0804, 0.6353], ["S", "4a", 0.3612, 0.3962, 0.1126]], "relaxed_in": "revPBE+D3", "starting_structure": "a measured one from the Crystallography Open Database", "before_relaxation": {"space_group": "Cc", "cell": {"a": 11.107, "b": 6.395, "c": 7.021, "beta": 121.17}, "sites": [["Ga", "4a", 0, 0.0679, 0], ["Ga", "4a", 0.1581, 0.4023, 0.4905], ["S", "4a", 0.0262, 0.416, 0.1072], ["S", "4a", 0.2053, 0.0861, 0.6318], ["S", "4a", 0.3625, 0.4075, 0.1157]]}}, "measured": ["Measured at 294 K: a = 11.107 Å, b = 6.395 Å, c = 7.021 Å and β = 121.17° (Zeitschrift für Kristallographie - New Crystal Structures 216, 327, 2001; COD 8101056). The relaxed volume is 2.3% smaller. In the measured cell, the relaxed fractional coordinates put every atom within 0.08 Å of its measured place."], "notes_on_the_results": {"notes": ["Relaxed Ga₂S₃: space group Cc, 10 atoms in the primitive cell, 20.84 Å³ per atom, 3.76 g/cm³", "Neighbours: Ga1 has 4 S at 2.21 to 2.34 Å [GaS₄ tetrahedron, angles 101 to 117°]. Ga2 has 4 S (1 at 2.21, 2 at 2.32 and 1 at 2.33 Å) [GaS₄ tetrahedron, angles 103 to 116°]. S1 has 3 Ga (1 at 2.32 and 2 at 2.33 Å). S2 has 2 Ga at 2.21 Å (103° apart). S3 has 3 Ga (2 at 2.32 and 1 at 2.34 Å). The shortest Ga–Ga distance is 3.47 Å.", "Formation energy: −0.722 eV per atom, from α-Ga (space group Cmce) and orthorhombic S₈ (space group Fddd).", "Magnetism: no moments survive from a start with parallel spins.", "Band gap (revPBE+D3): 1.90 eV, direct, at Γ."]}, "run_times": {"this_calculation": ["revPBE+D3 single point, 2 runs (10 atoms): 24 s (48 k-points, spin-polarised) and 35 s (200 k-points) on 4 vCPUs (Intel Xeon).", "revPBE+D3 relaxation (10 atoms, 48 k-points, 6 steps): 25 s on 4 vCPUs (Intel Xeon).", "revPBE+D3 single point with band energies, 2 runs (10 atoms, 48 k-points): 14 s (bands at 5 k-points) and 15 s (bands at 108 k-points) on 4 vCPUs (Intel Xeon).", "s-dftd3, D3 dispersion energies at several volumes (10 atoms): 1 s on 4 vCPUs (AMD EPYC).", "Together these used 7.6 vCPU-minutes."]}}